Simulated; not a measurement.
{"formula": "TiV5Au2", "space_group": "P-4m2", "property": "Bader charges", "method": {"name": "r²SCAN, with Bader's analysis of the density", "program": "our DFT code", "known_error": "In our tests on over 100 crystals, our DFT code's and VASP's mean charges of an element differed by 0.01 e in the median, and by about 0.3 e at most, in perchlorates, where our DFT code's match a calculation with all the electrons."}, "notes": ["Sites are numbered by element in the order of the structure's list, and are given only where an element's atoms differ by 0.05 e or more.", "A Bader charge is not an oxidation state: in a salt it's usually smaller, and in an alloy it also counts how the atoms share the space.", "Our own script averages the atoms' charges, and gives any maximum of the density on a bond between two like atoms of a non-metal or metalloid to those atoms.", "Electrons between the atoms, as in an electride, count as an atom's unless the density has a maximum there.", "The values leave out spin–orbit coupling.", "The remaining notes are on the crystal's structure and ground state.", "r²SCAN can give a metal moments that are too large, or that the real one lacks, and can choose the wrong order."], "caution": "The crystal's structure or ground state is in some doubt; see the notes after the results.", "structure": {"cell": {"a": 4.909, "c": 4.938}, "sites": [["Ti", "1a", 0, 0, 0], ["V", "1d", 0, 0, 0.5], ["V", "4k", 0.2478, 0.5, 0.2573], ["Au", "2g", 0, 0.5, 0.7529]], "relaxed_in": "r²SCAN", "starting_structure": "a calculated one from the Open Quantum Materials Database"}, "values": {"mean_charges_e": {"Ti": 1.16, "V": 0.61, "Au": -2.11}, "charges_of_unlike_sites_e": {"V1": 0.52, "V2": 0.63}, "mean_basin_volumes_Å3": {"Ti": 10.5, "V": 12.2, "Au": 23.6}}, "ground_state": {"method": "r²SCAN", "program": "our DFT code", "energy_above_hull_meV_per_atom": 15, "magnetic_order": "antiferromagnetic"}, "notes_on_the_results": {"notes": ["The remaining notes are on the crystal's structure and ground state.", "In its magnetic order, a distortion strains the crystal by up to 0.3%, which is averaged out in the structure that is given."]}, "run_times": {"this_property": ["Our DFT code, r²SCAN single point with Bader charges (8 atoms, 700 k-points, spin-polarised): 85 s on 16 vCPUs (AMD EPYC)."]}}